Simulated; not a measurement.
{"formula": "CaMoON2", "space_group": "P1", "property": "refractive index and optical absorption", "method": {"name": "r²SCAN by independent particles, moved to HSE06's gap, without excitons, local fields, phonons or spin–orbit coupling", "program": "dft", "known_error": "In our tests on 54 crystals with direct gaps over 1.2 eV, it missed the refractive index measured below the gap by 3% on average, while Abbe numbers were about a quarter too high, and absorption near the edge was often only half the measured."}, "notes": ["The onsets share the error of HSE06's gap. In our tests on 150 semiconductors to which it gave 1 to 4 eV, HSE06 missed the measured gap by 0.3 eV on average, and was up to about 1 eV too narrow in ionic ones.", "The remaining notes are on the crystal's structure and ground state.", "The gap in r²SCAN is typically 20 to 30% too narrow, by our tests."], "caution": "Some of these results are doubtful; see the notes after them.", "structure": {"cell": {"a": 5.52, "b": 5.571, "c": 9.635, "alpha": 75.06, "beta": 73.56, "gamma": 60.94}, "sites": [["Ca", "1a", 0, 0, 0], ["Ca", "1a", 0.2271, 0.3067, 0.2477], ["Ca", "1a", 0.4859, 0.5404, 0.4799], ["Ca", "1a", 0.7353, 0.7788, 0.7497], ["Mo", "1a", 0.1126, 0.1623, 0.6151], ["Mo", "1a", 0.4022, 0.3818, 0.857], ["Mo", "1a", 0.6352, 0.6327, 0.1074], ["Mo", "1a", 0.8485, 0.9261, 0.3713], ["O", "1a", 0.2643, 0.6912, 0.2834], ["O", "1a", 0.2798, 0.1451, 0.8042], ["O", "1a", 0.483, 0.0238, 0.0675], ["O", "1a", 0.7793, 0.6773, 0.2918], ["N", "1a", 0.0041, 0.5163, 0.5531], ["N", "1a", 0.0167, 0.0548, 0.4848], ["N", "1a", 0.2991, 0.6751, 0.7273], ["N", "1a", 0.4754, 0.5593, 0.9933], ["N", "1a", 0.5246, 0.0331, 0.5101], ["N", "1a", 0.7684, 0.2188, 0.2304], ["N", "1a", 0.7817, 0.1756, 0.7825], ["N", "1a", 0.9821, 0.5384, 1.0008]], "relaxed_in": "r²SCAN", "starting_structure": "a calculated one from the Open Quantum Materials Database"}, "values": {"refractive_index_at_long_wavelengths": 2.94, "electronic_permittivity": 8.67, "refractive_index_at_589_nm": 3.31, "refractive_index_at_589_nm_by_polarisation": {"at 55° from c": 3.09, "at 35° from b": 3.26, "at 43° from a": 3.57}, "birefringence_at_long_wavelengths": 0.296, "birefringence_at_589_nm": 0.479, "abbe_number": null, "onset_of_direct_absorption_at_1_per_μm_eV": 1.75, "onset_above_band_gap_eV": 0.01, "onset_of_direct_absorption_at_10_per_μm_eV": 2.65, "direct_absorption_at_589_nm_per_μm": 5.7, "efficiency_of_an_ideal_solar_cell_0.5_μm_thick_by_direct_absorption_percent": 27.5}, "ground_state": {"method": "r²SCAN", "program": "dft", "energy_above_hull_meV_per_atom": 88, "magnetic_order": "none"}, "notes_on_the_results": {"notes": ["Every transition is moved up by 0.60 eV, which makes the least direct gap 1.74 eV, as in HSE06. That is also its band gap.", "The transition across r²SCAN's least direct gap, at Γ, is weak: its Kane energy 2|p|²/m is 0.34 eV, as a mean over polarisations. The first transition at that point whose mean Kane energy is 1 eV or more lies 1.73 eV higher.", "Some polarisation reaches 1 per μm at 1.74 eV, and at 2.35 eV all of them do, a spread of 0.61 eV. The first polarisation lies at 19° from a and the last at 44° from b, 83° apart.", "Up to 9 eV, the mean ε₂, smoothed by 0.1 eV, has peaks of 10 at 4.4 eV and 6.4 at 7.9 eV.", "Light of 589 nm lies above the direct gap, so the index there is the real part of a complex one, which we haven't tested and which can change fast with the wavelength. The mean index rises by 0.1938 from 656 to 486 nm, for an Abbe number of 11.9, which doesn't count, since the crystal absorbs at or near those wavelengths.", "Sunlight (AM1.5G) offers 21.4 mA/cm² above the band gap of 1.74 eV, of which a film 500 nm thick on a mirror, with no reflection at its front, absorbs 20.7. With only the radiative loss of a perfect absorber with that gap, a film's efficiency would be 27.5%."]}, "run_times": {"this_property": ["HSE06 single point with band energies (20 atoms, 75 k-points, bands at 7 k-points): 74 s on 16 vCPUs (AMD EPYC).", "r²SCAN single point with independent-particle optics (20 atoms, 75 k-points, 176 bands, k·p interpolation between the k-points): 40 s on 16 vCPUs (AMD EPYC).", "r²SCAN single point with independent-particle optics (20 atoms, 75 k-points, 1 k-point for the optics, 66 empty bands): 27 s on 16 vCPUs (AMD EPYC).", "Together these used 38 vCPU-minutes."]}}